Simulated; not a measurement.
{"material": "amorphous SiO₂/largely crystalline HfO₂ with an oxide layer of 75% Mo and 25% Pb", "family": "dipole layers between amorphous silica and largely crystalline hafnia", "design": {"dopant": "Mo", "codopant": "Pb", "share": 25}, "added_cations_1e14_per_cm2": {"Mo": 5.44, "Pb": 1.81}, "method": "Learned potentials made this structure. NEP89 quenched the two films, and PET-MAD relaxed them, and then, with every mass set to 25 u, melted the middle of the stack at 5000 K, held it at 3200 K for 4.5 ps, cooled it to 1400 K in 9 ps and then to 100 K, and relaxed it. r²SCAN at 500 eV (PAW, Γ point, dipole correction) then relaxed it for up to 12 steps, towards 0.12 eV/Å. Atoms tagged 0 stayed where the potentials put them, and those tagged 2 moved as one body. The undoped stacks' and crystalline oxides' values were calculated beforehand in the DFT code, with the same PAW files. A threshold shift is the vacuum step of a blank, which is the same stack with a layer of HfO₂, less this stack's.", "check_against_measurements": "This method missed its check: for six elements, differences between mean shifts were 0.32 V off, where 0.25 was allowed and predicting no change gives 0.44. That supports a large change's direction, and not its size. The other quantities are unchecked. No measured shift was compared for Mo. No measured shift was compared for Pb.", "limits": "There is no silicon channel, gate metal or fixed charge, and the layer was put at the interface by hand. The potentials have no explicit long-range electrostatics. PET-MAD's energies favour large dipoles more than r²SCAN's do, so it probably exaggerates differences between layers. The slab's free faces can set its gap. The melt's height is fixed by an assumed volume for each oxide, which the added thickness mostly repeats.", "note": "This is one small glass. Its step scatters from glass to glass by 0.6 to 1.2 V, depending on the layer, so only the mean of many is a prediction. A state's shares are as the DFT code divides it among the atoms, and another division would give other shares.", "zero_of_the_shifts": "The blank only adds HfO₂ to HfO₂, which should shift nothing, yet its vacuum step lies 0.26 ± 0.05 V from that of the stack with no layer, for an unknown cause. So the zero of these shifts is unsure by about that much, and those from the blank were mostly more negative than the measured ones.", "threshold_shift_of_all_cells_V": {"mean": -0.467, "standard_error": 0.072, "cells": 124, "mean_from_the_stack_with_no_layer": -0.209}, "r2SCAN": {"vacuum_step_hafnia_less_silica_eV": 0.008, "slab_gap_eV": 0.801, "highest_filled_state_shares": {"O": 0.95, "Si": 0.0, "Hf": 0.04, "Pb": 0.0, "Mo": 0.0}, "lowest_empty_state_shares": {"O": 0.37, "Si": 0.02, "Hf": 0.0, "Pb": 0.0, "Mo": 0.61}, "threshold_shift_V": -1.578, "largest_force_left_eV_per_angstrom": 1.344, "dopants": {"Mo": {"effective_coordination_number": 4.03, "oxygen_bond_angstrom": 1.793, "share_of_its_oxygens_on_Si": 0.33, "share_of_its_oxygens_on_Hf": 0.29}, "Pb": {"effective_coordination_number": 4.37, "oxygen_bond_angstrom": 2.459, "share_of_its_oxygens_on_Si": 0.2, "share_of_its_oxygens_on_Hf": 0.8}}, "Si_O_Si_bridges": 43, "oxygens_on_one_Si": 10, "O_O_bonds": 0}, "structure_from_the_learned_potentials": {"cell_angstrom": [10.5, 10.5, 31.0], "elements": "O Si Si O O Si Si O O Si O O O O O O Si Si O O O O O Si O O O O O Si O O Si Si Si O O O O O Si O Si O O Si O Si O O O O O O Si Si Si O Si O Si O O O O O Si Si Si O O O O O O O Hf O O Hf Hf O Hf O Hf O O Hf O O O Hf O O Hf O Hf O O Hf O O O O Hf O O O Hf Hf O O O Hf O Hf O Hf O O O Hf O Hf O Hf O O O Hf O O Hf O O Hf O Hf O O O Hf O O O Pb O O O O Mo Mo Mo O O O Mo O O O O O O O O Pb O Mo Mo O O O", "tags": "0111011010010010000011001111000001011000110100110100011000110100110110001221211212112121121222211112112222122112222121112112211212111221221121221111111111111111111111111111", "positions_angstrom": [[3.617, 1.126, 7.609], [10.22, 2.259, 11.919], [7.399, 2.89, 13.149], [7.444, 0.625, 10.008], [2.63, 7.328, 5.782], [7.167, 5.628, 11.857], [3.438, 1.036, 11.348], [6.095, 4.151, 6.019], [6.734, 4.262, 12.586], [1.507, 3.139, 6.405], [9.418, 0.23, 6.236], [2.057, 8.171, 10.328], [2.141, 4.634, 6.166], [0.182, 6.115, 6.228], [4.937, 0.624, 10.892], [10.441, 2.784, 6.073], [6.279, 2.517, 6.21], [1.749, 6.162, 6.558], [7.219, 9.412, 7.088], [8.988, 1.961, 8.159], [2.654, 10.22, 11.742], [9.0, 0.778, 15.186], [2.459, 2.173, 5.508], [8.832, 9.543, 7.189], [6.161, 2.873, 10.355], [4.466, 8.3, 11.324], [9.313, 7.737, 11.298], [3.162, 10.004, 15.068], [9.32, 8.074, 6.793], [2.61, 7.685, 8.878], [4.846, 8.746, 6.549], [6.202, 2.205, 7.808], [6.778, 5.261, 7.01], [9.13, 7.407, 12.913], [9.443, 6.507, 7.164], [9.826, 1.378, 10.627], [6.796, 1.558, 12.459], [1.699, 2.822, 8.0], [9.465, 6.393, 8.796], [7.808, 2.2, 5.758], [3.134, 8.323, 14.623], [6.034, 6.287, 10.908], [3.26, 8.761, 6.326], [0.571, 5.99, 10.743], [5.09, 1.649, 5.493], [9.194, 1.832, 6.534], [2.71, 1.711, 10.086], [2.91, 8.645, 11.647], [9.324, 9.931, 8.687], [8.475, 5.303, 10.92], [3.969, 6.852, 9.192], [2.619, 8.9, 7.803], [6.53, 4.688, 8.51], [10.374, 6.338, 13.256], [6.356, 1.366, 10.926], [3.077, 2.262, 8.636], [6.088, 8.315, 7.455], [6.265, 6.781, 6.965], [9.535, 6.404, 10.369], [7.698, 6.647, 13.018], [3.602, 1.123, 5.978], [2.894, 1.507, 17.364], [8.343, 5.433, 6.665], [1.749, 6.509, 8.166], [6.932, 2.84, 14.704], [9.164, 8.67, 13.887], [5.746, 3.326, 8.887], [8.921, 0.864, 9.378], [5.16, 7.424, 10.157], [5.972, 8.356, 9.088], [3.092, 10.142, 5.475], [4.138, 3.494, 8.736], [2.479, 8.129, 13.117], [0.244, 7.849, 23.501], [0.292, 9.6, 25.456], [6.612, 9.572, 21.92], [1.658, 9.599, 23.981], [3.913, 4.207, 19.834], [6.597, 2.578, 21.87], [6.907, 2.592, 24.0], [5.156, 7.795, 21.442], [5.496, 0.847, 23.511], [5.35, 0.889, 21.399], [10.191, 6.864, 17.506], [9.499, 4.343, 25.092], [9.476, 4.964, 19.373], [8.351, 9.596, 25.521], [10.437, 4.266, 21.323], [3.777, 2.828, 14.991], [8.018, 4.342, 23.713], [4.158, 9.597, 21.61], [6.907, 6.093, 23.999], [3.094, 9.597, 25.515], [8.353, 6.096, 25.521], [1.658, 2.598, 23.978], [3.231, 9.46, 18.014], [0.006, 7.902, 21.392], [0.324, 4.184, 16.909], [6.677, 6.092, 21.894], [6.91, 9.594, 23.995], [1.396, 6.172, 21.683], [1.404, 9.558, 21.839], [5.537, 2.592, 25.472], [5.491, 4.342, 23.513], [1.657, 6.099, 23.981], [2.773, 7.849, 23.697], [1.432, 0.854, 19.915], [8.021, 7.844, 23.708], [9.497, 7.845, 25.091], [2.803, 5.879, 20.221], [6.561, 7.818, 19.94], [5.493, 7.838, 23.512], [8.352, 2.592, 25.525], [9.499, 0.845, 25.09], [5.538, 6.09, 25.472], [7.856, 6.15, 20.26], [0.241, 4.347, 23.5], [7.796, 9.517, 20.299], [9.355, 6.065, 21.64], [2.129, 5.972, 18.236], [0.294, 2.598, 25.457], [2.742, 2.509, 20.251], [9.049, 7.849, 19.765], [4.24, 4.346, 25.093], [5.536, 9.594, 25.462], [10.12, 8.899, 18.205], [6.779, 4.492, 19.844], [2.775, 0.846, 23.695], [9.4, 10.472, 19.352], [4.24, 7.845, 25.093], [1.312, 4.213, 19.816], [4.217, 5.957, 21.684], [10.486, 0.795, 21.282], [2.771, 4.351, 23.697], [0.293, 6.096, 25.458], [2.75, 9.648, 20.143], [0.246, 0.852, 23.499], [4.241, 0.845, 25.092], [9.426, 2.539, 20.974], [1.362, 2.619, 21.837], [8.024, 0.844, 23.705], [5.402, 4.225, 21.38], [3.094, 2.597, 25.508], [3.094, 6.099, 25.513], [3.628, 7.724, 20.01], [4.255, 7.06, 16.857], [4.089, 2.577, 21.732], [6.654, 9.937, 14.951], [1.467, 1.512, 15.344], [0.563, 3.585, 11.451], [2.486, 10.469, 16.75], [2.088, 2.344, 14.008], [1.024, 5.172, 12.321], [0.79, 1.511, 12.868], [6.732, 0.674, 19.876], [2.288, 7.689, 15.839], [0.413, 5.352, 18.114], [8.512, 9.046, 16.936], [5.681, 2.39, 17.205], [0.748, 10.076, 17.044], [3.384, 2.024, 12.628], [5.364, 4.872, 16.093], [3.93, 0.894, 19.887], [8.984, 2.835, 12.811], [9.307, 9.595, 21.717], [7.886, 2.507, 19.068], [2.666, 5.472, 12.249], [8.302, 9.737, 15.24], [5.402, 3.2, 15.732], [4.623, 7.758, 14.768], [1.036, 8.379, 19.646], [1.303, 3.932, 13.952]]}, "structure_after_r2SCAN": {"cell_angstrom": [10.5, 10.5, 31.0], "elements": "O Si Si O O Si Si O O Si O O O O O O Si Si O O O O O Si O O O O O Si O O Si Si Si O O O O O Si O Si O O Si O Si O O O O O O Si Si Si O Si O Si O O O O O Si Si Si O O O O O O O Hf O O Hf Hf O Hf O Hf O O Hf O O O Hf O O Hf O Hf O O Hf O O O O Hf O O O Hf Hf O O O Hf O Hf O Hf O O O Hf O Hf O Hf O O O Hf O O Hf O O Hf O Hf O O O Hf O O O Pb O O O O Mo Mo Mo O O O Mo O O O O O O O O Pb O Mo Mo O O O", "tags": "0111011010010010000011001111000001011000110100110100011000110100110110001221211212112121121222211112112222122112222121112112211212111221221121221111111111111111111111111111", "positions_angstrom": [[3.617, 1.126, 7.609], [10.395, 2.184, 11.898], [7.53, 2.864, 13.087], [7.537, 0.659, 10.052], [2.63, 7.328, 5.782], [7.252, 5.609, 11.822], [3.531, 0.919, 11.296], [6.095, 4.151, 6.019], [6.842, 4.222, 12.524], [1.507, 3.139, 6.405], [9.418, 0.23, 6.236], [2.015, 8.185, 10.295], [2.141, 4.634, 6.166], [0.182, 6.115, 6.228], [5.028, 0.515, 10.831], [10.441, 2.784, 6.073], [6.279, 2.517, 6.21], [1.749, 6.162, 6.558], [7.219, 9.412, 7.088], [8.988, 1.961, 8.159], [2.739, 10.145, 11.804], [8.663, 0.15, 15.83], [2.459, 2.173, 5.508], [8.832, 9.543, 7.189], [6.135, 2.846, 10.353], [4.392, 8.177, 11.38], [9.455, 7.661, 11.301], [3.288, 9.486, 14.872], [9.32, 8.074, 6.793], [2.61, 7.685, 8.878], [4.846, 8.746, 6.549], [6.202, 2.205, 7.808], [6.778, 5.261, 7.01], [9.3, 7.27, 12.895], [9.443, 6.507, 7.164], [9.986, 1.307, 10.598], [6.818, 1.54, 12.471], [1.699, 2.822, 8.0], [9.465, 6.393, 8.796], [7.808, 2.2, 5.758], [2.77, 7.888, 14.561], [6.117, 6.318, 10.906], [3.26, 8.761, 6.326], [0.658, 5.882, 10.682], [5.09, 1.649, 5.493], [9.194, 1.832, 6.534], [2.765, 1.62, 10.067], [2.827, 8.551, 11.669], [9.324, 9.931, 8.687], [8.542, 5.258, 10.882], [3.969, 6.852, 9.192], [2.619, 8.9, 7.803], [6.53, 4.688, 8.51], [10.493, 6.157, 13.198], [6.396, 1.352, 10.93], [3.077, 2.262, 8.636], [6.088, 8.315, 7.455], [6.265, 6.781, 6.965], [9.637, 6.334, 10.358], [7.828, 6.582, 13.001], [3.602, 1.123, 5.978], [3.347, 1.061, 17.334], [8.343, 5.433, 6.665], [1.749, 6.509, 8.166], [7.196, 2.864, 14.671], [9.365, 8.503, 13.912], [5.746, 3.326, 8.887], [8.995, 0.868, 9.387], [5.163, 7.407, 10.172], [5.972, 8.356, 9.088], [3.092, 10.142, 5.475], [4.138, 3.494, 8.736], [2.138, 7.975, 13.019], [1.063, 6.712, 22.933], [1.111, 8.463, 24.888], [7.461, 8.424, 21.31], [2.477, 8.462, 23.413], [4.7, 3.133, 19.281], [7.434, 1.452, 21.295], [7.726, 1.455, 23.431], [6.013, 6.691, 20.869], [6.315, -0.29, 22.943], [6.218, -0.235, 20.831], [10.887, 5.704, 16.975], [10.318, 3.206, 24.523], [10.239, 3.799, 18.841], [9.17, 8.459, 24.953], [11.266, 3.134, 20.802], [4.067, 2.878, 14.889], [8.837, 3.205, 23.144], [4.989, 8.461, 21.124], [7.726, 4.956, 23.431], [3.913, 8.46, 24.947], [9.172, 4.959, 24.953], [2.477, 1.461, 23.41], [3.625, 8.795, 17.537], [0.796, 6.751, 20.836], [0.894, 3.064, 16.407], [7.496, 4.984, 21.322], [7.729, 8.457, 23.426], [2.225, 5.051, 21.124], [2.204, 8.402, 21.281], [6.356, 1.455, 24.903], [6.31, 3.205, 22.945], [2.476, 4.962, 23.412], [3.592, 6.712, 23.129], [2.268, -0.266, 19.437], [8.841, 6.707, 23.139], [10.316, 6.708, 24.523], [3.612, 4.797, 19.65], [7.398, 6.678, 19.341], [6.312, 6.701, 22.944], [9.171, 1.455, 24.956], [10.318, -0.292, 24.522], [6.357, 4.954, 24.904], [8.664, 5.031, 19.687], [1.061, 3.21, 22.931], [8.667, 8.367, 19.663], [10.165, 4.943, 21.085], [2.887, 4.885, 17.608], [1.113, 1.461, 24.888], [3.568, 1.405, 19.644], [9.942, 6.708, 19.163], [5.059, 3.209, 24.525], [6.356, 8.458, 24.894], [11.134, 7.763, 17.563], [7.577, 3.374, 19.287], [3.594, -0.291, 23.127], [10.339, 9.326, 18.916], [5.059, 6.708, 24.525], [2.1, 3.184, 19.24], [5.026, 4.88, 21.087], [11.262, -0.364, 20.729], [3.59, 3.214, 23.129], [1.112, 4.959, 24.889], [3.56, 8.561, 19.704], [1.065, -0.285, 22.931], [5.061, -0.292, 24.523], [10.245, 1.411, 20.438], [2.195, 1.559, 21.259], [8.843, -0.292, 23.136], [6.206, 3.109, 20.814], [3.914, 1.46, 24.94], [3.914, 4.962, 24.944], [4.47, 6.664, 19.374], [4.428, 6.515, 16.643], [4.945, 1.461, 21.123], [6.742, 8.734, 15.43], [2.03, 1.184, 15.186], [0.728, 3.498, 11.389], [2.794, 10.061, 16.594], [2.413, 2.287, 13.96], [1.223, 5.064, 12.251], [0.976, 1.507, 12.88], [7.592, -0.459, 19.281], [1.872, 7.534, 15.896], [1.123, 4.216, 17.606], [9.107, 8.019, 16.895], [5.974, 1.554, 16.802], [1.087, 9.766, 16.791], [3.593, 1.963, 12.542], [5.789, 4.316, 16.755], [4.772, -0.258, 19.371], [9.105, 2.745, 12.723], [10.102, 8.41, 21.19], [8.785, 1.382, 18.544], [2.846, 5.418, 12.04], [8.435, 8.996, 15.516], [5.698, 2.895, 15.783], [4.032, 6.915, 14.464], [1.89, 7.232, 19.059], [1.564, 3.894, 13.864]]}, "run_times": ["melt and quench of 2 cells with the learned potential PET-MAD, 64 runs (172 atoms): 2,298 to 9,386 s each on 4 vCPUs (AMD EPYC, Intel Xeon).", "r²SCAN relaxation, 128 runs (172 atoms): 112 to 1,208 s each on 16 vCPUs (AMD EPYC, Intel Xeon).", "HSE06 single point, 4 runs (172 atoms): 526 to 946 s each on 16 vCPUs (AMD EPYC, Intel Xeon)."]}